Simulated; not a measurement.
{"formula": "Ca2Pd5Au12", "space_group": "R-3m", "property": "Bader charges", "method": {"name": "r²SCAN, with Bader's analysis of the density", "program": "our DFT code", "known_error": "In our tests on over 100 crystals, our DFT code's and VASP's mean charges of an element differed by 0.01 e in the median, and by about 0.3 e at most, in perchlorates, where our DFT code's match a calculation with all the electrons."}, "notes": ["A Bader charge is not an oxidation state: in a salt it's usually smaller, and in an alloy it also counts how the atoms share the space.", "Our own script averages the atoms' charges, and gives any maximum of the density on a bond between two like atoms of a non-metal or metalloid to those atoms.", "Electrons between the atoms, as in an electride, count as an atom's unless the density has a maximum there.", "The values leave out spin–orbit coupling."], "structure": {"cell": {"a": 9.44, "c": 13.825}, "sites": [["Ca", "6c", 0, 0, 0.3242], ["Pd", "6c", 0, 0, 0.1006], ["Pd", "9d", 0.5, 0, 0.5], ["Au", "18f", 0.303, 0, 0], ["Au", "18h", 0.1662, 0.8338, 0.1811]], "relaxed_in": "r²SCAN", "starting_structure": "a calculated one from the Alexandria database"}, "values": {"mean_charges_e": {"Ca": 1.53, "Pd": -0.05, "Au": -0.23}, "mean_basin_volumes_Å3": {"Ca": 14.4, "Pd": 16.5, "Au": 20.4}}, "ground_state": {"method": "r²SCAN", "program": "our DFT code", "energy_above_hull_meV_per_atom": 29, "magnetic_order": "none"}, "run_times": {"this_property": ["Our DFT code, r²SCAN single point with Bader charges (19 atoms, 7×7×7 k-mesh): 37 s on 16 vCPUs (Intel Xeon)."]}}